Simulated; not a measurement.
{"formula": "AgZnGa", "space_group": "C2/m", "property": "Bader charges", "method": {"name": "r²SCAN, with Bader's analysis of the density", "program": "our DFT code", "known_error": "In our tests on over 100 crystals, our DFT code's and VASP's mean charges of an element differed by 0.01 e in the median, and by about 0.3 e at most, in perchlorates, where our DFT code's match a calculation with all the electrons."}, "notes": ["A Bader charge is not an oxidation state: in a salt it's usually smaller, and in an alloy it also counts how the atoms share the space.", "Our own script averages the atoms' charges, and gives any maximum of the density on a bond between two like atoms of a non-metal or metalloid to those atoms.", "Electrons between the atoms, as in an electride, count as an atom's unless the density has a maximum there."], "structure": {"cell": {"a": 8.638, "b": 3.965, "c": 6.441, "beta": 110.97}, "sites": [["Ag", "4i", 0.1224, 0, 0.4067], ["Zn", "4i", 0.3893, 0, 0.2805], ["Ga", "4i", 0.3396, 0, 0.8662]], "relaxed_in": "r²SCAN", "starting_structure": "a calculated one from the Alexandria database"}, "values": {"mean_charges_e": {"Ag": -0.25, "Zn": 0.13, "Ga": 0.11}, "mean_basin_volumes_Å3": {"Ag": 18.6, "Zn": 14.7, "Ga": 18.2}}, "ground_state": {"method": "r²SCAN", "program": "our DFT code", "energy_above_hull_meV_per_atom": 84, "magnetic_order": "none"}, "notes_on_the_results": {"notes": ["The remaining notes are on the crystal's structure and ground state.", "Another structure of this formula, one from Alexandria in space group P3m1, lies 14 meV per atom below the crystal."]}, "run_times": {"this_property": ["Our DFT code, r²SCAN single point with Bader charges (6 atoms, 972 k-points): 53 s on 4 vCPUs (Intel Xeon)."]}}